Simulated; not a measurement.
{"series": "Metals at charge +3 in amorphous CaMgSi₂O₆", "what_changes": "the metal", "about": "These values are gathered from the members' own records, and the series may have further members that aren't given here. A pair of members is compared in the methods that have both. The methods disagree on it if two put it in opposite orders, each by more than any stated margin, and it's otherwise too close to tell if one is within that margin. Signs are counted likewise. A percentage is null where the mean size is within the margin. Agreement between methods doesn't show that they're right.", "quantities": [{"quantity": "the barrier to moving 10 Å from the lowest site, in eV", "methods_and_checks": ["Plane-wave PAW DFT, at Γ, as means over one to four periodic amorphous cells. The cells were quenched by a learned potential, or built by bond switching with an assumed chemistry and annealed by one, and then relaxed by DFT. r²SCAN found the structures. The other methods are single points at its lowest sites and its one or two highest tops, and may themselves prefer others. DD-PBE0 is PBE0 with 1/ε∞ of exact exchange. The guest is one added atom, and a charge is the whole cell's. The barriers missed their check, as singly charged ions' barriers in SiO₂ and As₂Se₃ were about a quarter too low, and most other films and charges are unchecked. Cells scatter by about 20%, and barriers over 2.8 eV are usually too high, as lower chains are missed."], "members": [{"member": "Al", "note": "r²SCAN's cells give 3.13 and 3.26. Some have doubts on their state or path.", "r²SCAN": 3.2, "r²SCAN+rVV10": 3.14, "PBEsol": 2.86, "HSE06": 3.39, "DD-PBE0": 3.64}, {"member": "Sc", "note": "r²SCAN's cells give 3.74 and 3.50.", "r²SCAN": 3.62, "r²SCAN+rVV10": 3.61, "PBEsol": 3.35, "HSE06": 3.58, "DD-PBE0": 3.58}, {"member": "Ti", "note": "r²SCAN's cells give 4.01 and 4.17.", "r²SCAN": 4.09, "r²SCAN+rVV10": 4.1, "PBEsol": 3.74, "HSE06": 4.03, "DD-PBE0": 4.04}, {"member": "Y", "note": "r²SCAN's cells give 2.78 and 5.01. Some have doubts on their state or path.", "r²SCAN": 3.89, "r²SCAN+rVV10": 3.91, "PBEsol": 3.48, "HSE06": 3.83, "DD-PBE0": 3.85}, {"member": "Nb", "note": "r²SCAN's cells give 3.64 and 3.25. Some have doubts on their state or path.", "r²SCAN": 3.44, "r²SCAN+rVV10": 3.45, "PBEsol": 3.3, "HSE06": 3.5, "DD-PBE0": 3.6}, {"member": "Mo", "note": "r²SCAN's cells give 3.96 and 4.60. Some have doubts on their state or path.", "r²SCAN": 4.28, "r²SCAN+rVV10": 4.26, "PBEsol": 3.99, "HSE06": 4.34, "DD-PBE0": 4.52}, {"member": "La", "note": "r²SCAN's cells give 3.99 and 4.16.", "r²SCAN": 4.08, "r²SCAN+rVV10": 4.08, "PBEsol": 3.79, "HSE06": 4.04, "DD-PBE0": 4.15}, {"member": "Ta", "note": "r²SCAN's cells give 8.37 and 6.60. Some have doubts on their state or path.", "r²SCAN+rVV10": 7.45, "PBEsol": 6.77, "HSE06": 7.49, "DD-PBE0": 7.78}]}]}